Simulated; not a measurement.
{"formula": "SrB2Br8", "space_group": "C2/c", "property": "refractive index and optical absorption", "method": {"name": "r²SCAN+rVV10 by independent particles, moved to HSE06's gap, without excitons, local fields, phonons or spin–orbit coupling", "program": "dft", "known_error": "In our tests on 54 crystals with direct gaps over 1.2 eV, it missed the refractive index measured below the gap by 3% on average, while Abbe numbers were about a quarter too high, and absorption near the edge was often only half the measured."}, "notes": ["Local fields would lower the index and the absorption most for light polarised perpendicular to its chains.", "The onsets rest on HSE06's gap, which is too narrow in such halides, and leave out excitons, which lower a real edge and so take back part of that error. In our tests on five, that gap lay from 1.5 eV under the measured edge of absorption to 0.3 above it.", "Coordinates of k are in the reciprocal axes of the conventional cell.", "The remaining notes are on the crystal's structure and ground state.", "The gap of a halide in r²SCAN+rVV10 is typically 25 to 35% too narrow, by our tests."], "caution": "Some of these results are doubtful; see the notes after them.", "structure": {"cell": {"a": 16.561, "b": 9.519, "c": 10.254, "beta": 126.76}, "sites": [["Sr", "4e", 0, 0.0359, 0.25], ["B", "8f", 0.1008, 0.2592, 0.0623], ["Br", "8f", 0.049, 0.1906, 0.5791], ["Br", "8f", 0.1102, 0.4442, -0.0099], ["Br", "8f", 0.1481, 0.2639, 0.2977], ["Br", "8f", 0.1855, 0.1135, 0.0489]], "relaxed_in": "r²SCAN+rVV10", "starting_structure": "a calculated one from the Alexandria database"}, "values": {"refractive_index_at_long_wavelengths": 1.82, "electronic_permittivity": 3.31, "refractive_index_at_589_nm": 1.85, "refractive_index_at_589_nm_by_polarisation": {"nearly perpendicular to the bc plane": 1.84, "at 7° from c": 1.86, "along b": 1.86}, "birefringence_at_long_wavelengths": 0.024, "birefringence_at_589_nm": 0.026, "abbe_number": 37, "onset_of_direct_absorption_at_1_per_μm_eV": 5.66, "onset_above_band_gap_eV": 0.12, "onset_of_direct_absorption_at_10_per_μm_eV": 6.23, "direct_absorption_at_589_nm_per_μm": 0, "efficiency_of_an_ideal_solar_cell_0.5_μm_thick_by_direct_absorption_percent": 0.0}, "ground_state": {"method": "r²SCAN+rVV10", "program": "dft", "energy_above_hull_meV_per_atom": 28, "magnetic_order": "none"}, "notes_on_the_results": {"notes": ["Every transition is moved up by 0.86 eV, which makes the least direct gap 5.62 eV, as in HSE06. The band gap in HSE06 is 5.53 eV, and without phonons nothing is absorbed between the two.", "The transition across r²SCAN+rVV10's least direct gap, at a point near k = (1, 0, −0.25), is weak: its Kane energy 2|p|²/m is 0.13 eV, as a mean over polarisations. That is summed over the 2 transitions within about 0.03 eV of the lowest. The first transition at that point whose mean Kane energy is 1 eV or more lies 0.98 eV higher.", "Some polarisation reaches 1 per μm at 5.63 eV, and at 5.74 eV all of them do, a spread of 0.11 eV. The first polarisation lies along b and the last at 49° from c, 90° apart.", "Up to 13 eV, the mean ε₂, smoothed by 0.1 eV, has a peak of 6.0 at 9.6 eV.", "Spin–orbit coupling, which is left out, narrows the band gap by 0.07 eV, and may move the onsets by as much."]}, "run_times": {"this_property": ["HSE06 single point with band energies (22 atoms, 2×2×2 k-mesh, bands at 3 k-points): 18 s on 32 vCPUs (Intel Xeon).", "r²SCAN+rVV10 single point with independent-particle optics (22 atoms, 3×3×3 k-mesh, 196 bands, k·p interpolation between the k-points): 40 s on 16 vCPUs (Intel Xeon).", "r²SCAN+rVV10 single point with independent-particle optics (22 atoms, 3×3×3 k-mesh, 1 k-point for the optics, 73 empty bands): 23 s on 16 vCPUs (Intel Xeon).", "Together these used 26 vCPU-minutes."]}}